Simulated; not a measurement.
{"formula": "BaAgP", "space_group": "P2_13", "property": "relaxed structure and formation energy", "method": {"name": "r²SCAN+rVV10", "program": "dft"}, "notes": ["A learned potential took the relaxation's first steps, and DFT finished it. No distortion of lower symmetry was looked for, except any that an order of spins or orbitals brings, so the crystal may be unstable against one.", "The hull is built from a list of measured and predicted phases of these elements, in the same method. Most of those were relaxed by a learned potential and then loosely by DFT, which in a few left the potential's cell as it was.", "In our tests the cohesive energies of 22 transition metals missed by 0.4 eV per atom on average, and a compound carries its elements' errors in proportion.", "The formation energy is relative to bcc Ba, fcc Ag and black P (measured enthalpies usually start from red P or else from white P, which lies higher)."], "caution": "Some of these results are doubtful; see the notes after them.", "structure": {"cell": {"a": 6.825}, "sites": [["Ba", "4a", 0.0864, 0.0864, 0.0864], ["Ag", "4a", 0.3992, 0.3992, 0.3992], ["P", "4a", 0.8116, 0.8116, 0.8116]], "relaxed_in": "r²SCAN+rVV10", "before_relaxation": {"source": "a calculated one from the Alexandria database", "space_group": "P2_13", "cell": {"a": 6.927}, "sites": [["Ba", "4a", 0.08, 0.08, 0.08], ["Ag", "4a", 0.4014, 0.4014, 0.4014], ["P", "4a", 0.8098, 0.8098, 0.8098]]}}, "values": {"formation_energy_eV_per_atom": -0.834, "energy_above_hull_meV_per_atom": 58, "cohesive_energy_eV_per_atom": 3.81, "band_gap_eV": 1.09, "gap_is_direct": false, "least_direct_gap_eV": 1.34, "density_g_per_cm3": 5.77, "volume_Å3_per_atom": 26.5, "magnetic_order": "none", "dimensions_of_bonding": 3, "is_polar": false, "nearest_neighbours_Å": {"Ag–P": 2.51, "Ba–P": 3.2}, "neighbours": {"Ba": "4 P (3 at 3.20 and 1 at 3.25 Å) [BaP₄, all to one side, with angles of 85 and 119°]", "Ag": "3 P at 2.51 Å [AgP₃ trigonal plane]", "P": "3 Ag at 2.51 Å and 4 Ba (3 at 3.20 and 1 at 3.25 Å)"}, "shortest_distances_of_other_pairs_Å": {"Ba–Ag": 3.55}, "lowest_mixture_of_other_formulas": [{"formula": "Ba5P4", "space_group": "Cmce", "share_of_atoms": 0.375, "formation_energy_eV_per_atom": -1.291, "structure_is_from": "the Materials Project"}, {"formula": "Ag", "share_of_atoms": 0.333}, {"formula": "Ba3P4", "space_group": "Fdd2", "share_of_atoms": 0.292, "formation_energy_eV_per_atom": -1.186, "structure_is_from": "the Materials Project"}], "energy_above_that_mixture_meV_per_atom": -4}, "measured": ["Measured on BaAgP (P63/mmc): volume 25.76 Å³/atom (diffraction)."], "notes_on_the_results": {"notes": ["Through its 4 P, Ba shares edges with 3 Ag, and corners with 12 Ba (Ba–P–Ba 83 to 130°) and 6 Ag. Through its 3 P, Ag shares edges with 3 Ba, and corners with 6 Ba and 6 Ag (Ag–P–Ag 113°).", "The crystal lies 58 meV per atom above another structure of this formula, a measured one (COD 7209317) in space group P6_3/mmc. That structure has a formation energy of −0.892 eV per atom and 25.7 Å³ per atom, and is listed with 6 atoms in its primitive cell. On its own mesh of k-points, that structure's gap is 0.5 eV in r²SCAN+rVV10 (a full calculation, which looks between those k-points, may find it up to 1 eV narrower, or closed).", "No moments survive from a start with parallel spins.", "The band gap is indirect, from M to a point near k = (0.47, 0, 0). The least direct gap lies at a point near k = (0.47, 0, 0.02). Here k is in the reciprocal axes of the conventional cell.", "At its size, the gap in r²SCAN+rVV10 is typically 20 to 40% too narrow, by our tests, and can be under half the real one."], "on_the_method": {"known_error": "On compounds with a large volume per atom in our tests, it missed measured formation enthalpies by 0.06 eV per atom and volumes by 1.7% on average. Its competing phases and elements may have used any of our builds. Put on one zero, their energies agreed within 0.13 meV per atom in nine of ten, but about one magnetic run in fifty ended in another state."}}, "run_times": {"relaxation_and_ground_state": ["The learned potential PET-MAD, first guess at the structure, which DFT may not use (12 atoms): 16 s on 4 vCPUs (AMD EPYC).", "r²SCAN+rVV10 single point, 2 runs (12 atoms): 18 s (128 k-points) and 20 s (32 k-points, spin-polarised) on 4 vCPUs (Intel Xeon).", "r²SCAN+rVV10 relaxation (12 atoms, 32 k-points, 5 steps): 15 s on 4 vCPUs (Intel Xeon).", "r²SCAN+rVV10 single point with band energies, 5 runs (12 atoms, 32 k-points): from 26 s (bands at 10 k-points) to 47 s (bands at 31 k-points) on 4 vCPUs (Intel Xeon), summing to 2.7 min.", "Together these used 15 vCPU-minutes."]}}